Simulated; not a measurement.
{"formula": "TlVO2(SO4)·3H2O", "space_group": "P2_1", "property": "infrared spectrum", "method": {"name": "r²SCAN, from the harmonic vibrations at Γ and the Born charges", "program": "dft", "known_error": "In our tests of r²SCAN on 200 measured infrared and Raman lines of 41 crystals, half of the frequencies were within 1.6% and nine in ten within 7%, soft ones worst, but no intensity was compared with a measurement."}, "notes": ["By symmetry, the optical modes are 53A + 52B, seen in both Raman and infrared spectra.", "Only a few kinds of bond are examined in naming a mode's motion, so it may also stretch others.", "The lines are at their harmonic, transverse frequencies. Stability away from Γ wasn't calculated. Intensities are areas, averaged over directions and for a mole of the formula as it's written. A relative one has the largest as 100. Brackets give the direction of the field that is absorbed. Only the main shares of the kinetic energy are given.", "Harmonic stretches of bonds to H lie several per cent above the real ones.", "The values leave out spin–orbit coupling.", "The remaining notes are on the crystal's structure and ground state.", "In our tests on thirteen oxides of pentavalent V, the gap in r²SCAN was from 13% narrower than the measured one to 30% wider, and more often wider."], "caution": "Some of these results are doubtful; see the notes after them.", "structure": {"cell": {"a": 6.212, "b": 9.797, "c": 6.703, "beta": 107.99}, "sites": [["Tl", "2a", 0.1794, -0.0034, 0.1784], ["V", "2a", 0.123, 0.3418, 0.3765], ["H", "2a", 0.0266, 0.1083, 0.6489], ["H", "2a", 0.1906, 0.613, 0.2675], ["H", "2a", 0.2794, 0.5499, 0.6921], ["H", "2a", 0.3252, 0.4161, 0.8177], ["H", "2a", 0.3897, 0.6881, 0.076], ["H", "2a", 0.4694, 0.1968, 0.6903], ["S", "2a", 0.4141, 0.847, 0.7346], ["O", "2a", 0.0449, 0.2895, 0.137], ["O", "2a", 0.0681, 0.5538, 0.2881], ["O", "2a", 0.1821, 0.2006, 0.5164], ["O", "2a", 0.1787, 0.8725, 0.5882], ["O", "2a", 0.2258, 0.4559, 0.6887], ["O", "2a", 0.3777, 0.7097, 0.2134], ["O", "2a", 0.4402, 0.3886, 0.3977], ["O", "2a", 0.4419, 0.7019, 0.7885], ["O", "2a", 0.4609, 0.9341, 0.9186]], "relaxed_in": "r²SCAN", "starting_structure": "a calculated one from the Materials Project"}, "values": {"infrared_active_lines": 105, "strongest_line_cm-1": 3054, "its_intensity_km_per_mol": 1649, "total_intensity_km_per_mol": 17528, "highest_polar_longitudinal_frequency_cm-1": 3682, "lines": [{"frequency_cm-1": 32, "symmetry": "A (∥ b)", "relative_intensity": 0, "raman_active": true, "kinetic_energy": "Tl 81%"}, {"frequency_cm-1": 40, "symmetry": "A (∥ b)", "relative_intensity": 0, "raman_active": true, "kinetic_energy": "Tl 89%"}, {"frequency_cm-1": 45, "symmetry": "B (⊥ b)", "relative_intensity": 0, "raman_active": true, "kinetic_energy": "Tl 93%"}, {"frequency_cm-1": 52, "symmetry": "A (∥ b)", "relative_intensity": 2, "raman_active": true, "kinetic_energy": "Tl 53%, O 30%"}, {"frequency_cm-1": 53, "symmetry": "B (⊥ b)", "relative_intensity": 1, "raman_active": true, "kinetic_energy": "Tl 57%, O 26%"}, {"frequency_cm-1": 56, "symmetry": "A (∥ b)", "relative_intensity": 0, "raman_active": true, "kinetic_energy": "O 53%, V 18%, Tl 17%"}, {"frequency_cm-1": 62, "symmetry": "B (⊥ b)", "relative_intensity": 2, "raman_active": true, "kinetic_energy": "Tl 52%, O 30%"}, {"frequency_cm-1": 75, "symmetry": "A (∥ b)", "relative_intensity": 0, "raman_active": true, "kinetic_energy": "O 58%, V 23%"}, {"frequency_cm-1": 88, "symmetry": "B (⊥ b)", "relative_intensity": 0, "raman_active": true, "kinetic_energy": "O 86%"}, {"frequency_cm-1": 92, "symmetry": "A (∥ b)", "relative_intensity": 0, "raman_active": true, "kinetic_energy": "O 84%"}, {"frequency_cm-1": 102, "symmetry": "A (∥ b)", "relative_intensity": 0, "raman_active": true, "kinetic_energy": "O 90%"}, {"frequency_cm-1": 105, "symmetry": "B (⊥ b)", "relative_intensity": 0, "raman_active": true, "kinetic_energy": "O 79%"}, {"frequency_cm-1": 116, "symmetry": "B (⊥ b)", "relative_intensity": 0, "raman_active": true, "kinetic_energy": "O 87%"}, {"frequency_cm-1": 117, "symmetry": "A (∥ b)", "relative_intensity": 0, "raman_active": true, "kinetic_energy": "O 89%"}, {"frequency_cm-1": 128, "symmetry": "B (⊥ b)", "relative_intensity": 0, "raman_active": true, "kinetic_energy": "O 79%"}, {"frequency_cm-1": 141, "symmetry": "B (⊥ b)", "relative_intensity": 0, "raman_active": true, "kinetic_energy": "O 89%"}, {"frequency_cm-1": 145, "symmetry": "B (⊥ b)", "relative_intensity": 0, "raman_active": true, "kinetic_energy": "O 88%"}, {"frequency_cm-1": 145, "symmetry": "A (∥ b)", "relative_intensity": 0, "raman_active": true, "kinetic_energy": "O 89%"}, {"frequency_cm-1": 155, "symmetry": "A (∥ b)", "relative_intensity": 0, "raman_active": true, "kinetic_energy": "O 88%", "motion": "shifts H₂O groups"}, {"frequency_cm-1": 166, "symmetry": "B (⊥ b)", "relative_intensity": 1, "raman_active": true, "kinetic_energy": "O 86%", "motion": "shifts H₂O groups"}, {"frequency_cm-1": 168, "symmetry": "A (∥ b)", "relative_intensity": 1, "raman_active": true, "kinetic_energy": "O 82%"}, {"frequency_cm-1": 181, "symmetry": "B (⊥ b)", "relative_intensity": 0, "raman_active": true, "kinetic_energy": "O 76%"}, {"frequency_cm-1": 182, "symmetry": "A (∥ b)", "relative_intensity": 0, "raman_active": true, "kinetic_energy": "O 85%", "motion": "shifts H₂O groups"}, {"frequency_cm-1": 185, "symmetry": "B (⊥ b)", "relative_intensity": 1, "raman_active": true, "kinetic_energy": "O 86%", "motion": "shifts H₂O groups"}, {"frequency_cm-1": 191, "symmetry": "A (∥ b)", "relative_intensity": 0, "raman_active": true, "kinetic_energy": "O 80%", "motion": "shifts H₂O groups"}, {"frequency_cm-1": 193, "symmetry": "A (∥ b)", "relative_intensity": 0, "raman_active": true, "kinetic_energy": "O 88%", "motion": "shifts H₂O groups"}, {"frequency_cm-1": 196, "symmetry": "B (⊥ b)", "relative_intensity": 5, "raman_active": true, "kinetic_energy": "O 84%", "motion": "shifts H₂O groups"}, {"frequency_cm-1": 201, "symmetry": "B (⊥ b)", "relative_intensity": 0, "raman_active": true, "kinetic_energy": "O 80%"}, {"frequency_cm-1": 204, "symmetry": "A (∥ b)", "relative_intensity": 0, "raman_active": true, "kinetic_energy": "O 84%"}, {"frequency_cm-1": 245, "symmetry": "A (∥ b)", "relative_intensity": 0, "raman_active": true, "kinetic_energy": "O 76%, V 21%"}, {"frequency_cm-1": 250, "symmetry": "A (∥ b)", "relative_intensity": 1, "raman_active": true, "kinetic_energy": "O 84%"}, {"frequency_cm-1": 251, "symmetry": "B (⊥ b)", "relative_intensity": 4, "raman_active": true, "kinetic_energy": "O 75%, V 19%"}, {"frequency_cm-1": 264, "symmetry": "B (⊥ b)", "relative_intensity": 3, "raman_active": true, "kinetic_energy": "O 85%"}, {"frequency_cm-1": 272, "symmetry": "B (⊥ b)", "relative_intensity": 2, "raman_active": true, "kinetic_energy": "O 78%", "motion": "shifts H₂O groups"}, {"frequency_cm-1": 275, "symmetry": "A (∥ b)", "relative_intensity": 0, "raman_active": true, "kinetic_energy": "O 76%, V 17%"}, {"frequency_cm-1": 289, "symmetry": "B (⊥ b)", "relative_intensity": 39, "raman_active": true, "kinetic_energy": "O 69%, V 27%"}, {"frequency_cm-1": 290, "symmetry": "A (∥ b)", "relative_intensity": 0, "raman_active": true, "kinetic_energy": "O 62%, V 34%"}, {"frequency_cm-1": 296, "symmetry": "B (⊥ b)", "relative_intensity": 0, "raman_active": true, "kinetic_energy": "O 81%", "motion": "shifts H₂O groups"}, {"frequency_cm-1": 299, "symmetry": "A (∥ b)", "relative_intensity": 0, "raman_active": true, "kinetic_energy": "O 89%", "motion": "shifts H₂O groups"}, {"frequency_cm-1": 313, "symmetry": "B (⊥ b)", "relative_intensity": 5, "raman_active": true, "kinetic_energy": "O 85%", "motion": "shifts H₂O groups"}, {"frequency_cm-1": 317, "symmetry": "A (∥ b)", "relative_intensity": 0, "raman_active": true, "kinetic_energy": "O 87%", "motion": "shifts H₂O groups"}, {"frequency_cm-1": 366, "symmetry": "B (⊥ b)", "relative_intensity": 27, "raman_active": true, "kinetic_energy": "O 83%"}, {"frequency_cm-1": 368, "symmetry": "A (∥ b)", "relative_intensity": 0, "raman_active": true, "kinetic_energy": "O 84%"}, {"frequency_cm-1": 389, "symmetry": "B (⊥ b)", "relative_intensity": 2, "raman_active": true, "kinetic_energy": "O 90%", "motion": "shifts H₂O groups"}, {"frequency_cm-1": 391, "symmetry": "A (∥ b)", "relative_intensity": 0, "raman_active": true, "kinetic_energy": "O 89%", "motion": "shifts H₂O groups"}, {"frequency_cm-1": 432, "symmetry": "B (⊥ b)", "relative_intensity": 4, "raman_active": true, "kinetic_energy": "O 81%, H 18%"}, {"frequency_cm-1": 434, "symmetry": "A (∥ b)", "relative_intensity": 2, "raman_active": true, "kinetic_energy": "O 84%"}, {"frequency_cm-1": 444, "symmetry": "B (⊥ b)", "relative_intensity": 2, "raman_active": true, "kinetic_energy": "O 82%"}, {"frequency_cm-1": 446, "symmetry": "A (∥ b)", "relative_intensity": 2, "raman_active": true, "kinetic_energy": "O 74%, V 15%"}, {"frequency_cm-1": 452, "symmetry": "A (∥ b)", "relative_intensity": 0, "raman_active": true, "kinetic_energy": "H 63%, O 35%", "motion": "turns H₂O groups"}, {"frequency_cm-1": 456, "symmetry": "B (⊥ b)", "relative_intensity": 7, "raman_active": true, "kinetic_energy": "H 66%, O 29%", "motion": "turns H₂O groups"}, {"frequency_cm-1": 483, "symmetry": "A (∥ b)", "relative_intensity": 0, "raman_active": true, "kinetic_energy": "O 68%, H 18%"}, {"frequency_cm-1": 489, "symmetry": "B (⊥ b)", "relative_intensity": 0, "raman_active": true, "kinetic_energy": "O 76%"}, {"frequency_cm-1": 536, "symmetry": "A (∥ b)", "relative_intensity": 3, "raman_active": true, "kinetic_energy": "H 88%", "motion": "turns H₂O groups"}, {"frequency_cm-1": 545, "symmetry": "B (⊥ b)", "relative_intensity": 1, "raman_active": true, "kinetic_energy": "H 81%, O 16%", "motion": "turns H₂O groups"}, {"frequency_cm-1": 563, "symmetry": "A (∥ b)", "relative_intensity": 14, "raman_active": true, "kinetic_energy": "H 68%, O 27%", "motion": "turns H₂O groups"}, {"frequency_cm-1": 568, "symmetry": "B (⊥ b)", "relative_intensity": 5, "raman_active": true, "kinetic_energy": "H 56%, O 34%", "motion": "turns H₂O groups"}, {"frequency_cm-1": 577, "symmetry": "A (∥ b)", "relative_intensity": 1, "raman_active": true, "kinetic_energy": "O 64%, H 19%, S 17%"}, {"frequency_cm-1": 590, "symmetry": "B (⊥ b)", "relative_intensity": 0, "raman_active": true, "kinetic_energy": "H 49%, O 42%"}, {"frequency_cm-1": 607, "symmetry": "B (⊥ b)", "relative_intensity": 2, "raman_active": true, "kinetic_energy": "O 67%, S 25%"}, {"frequency_cm-1": 611, "symmetry": "A (∥ b)", "relative_intensity": 0, "raman_active": true, "kinetic_energy": "O 56%, S 22%, H 18%"}, {"frequency_cm-1": 616, "symmetry": "A (∥ b)", "relative_intensity": 4, "raman_active": true, "kinetic_energy": "H 81%, O 16%", "motion": "turns H₂O groups"}, {"frequency_cm-1": 634, "symmetry": "B (⊥ b)", "relative_intensity": 11, "raman_active": true, "kinetic_energy": "H 81%, O 17%", "motion": "turns H₂O groups"}, {"frequency_cm-1": 665, "symmetry": "A (∥ b)", "relative_intensity": 1, "raman_active": true, "kinetic_energy": "O 66%, S 20%"}, {"frequency_cm-1": 671, "symmetry": "B (⊥ b)", "relative_intensity": 2, "raman_active": true, "kinetic_energy": "O 66%, S 19%"}, {"frequency_cm-1": 701, "symmetry": "A (∥ b)", "relative_intensity": 5, "raman_active": true, "kinetic_energy": "H 91%", "motion": "turns H₂O groups"}, {"frequency_cm-1": 711, "symmetry": "B (⊥ b)", "relative_intensity": 12, "raman_active": true, "kinetic_energy": "H 94%", "motion": "turns H₂O groups"}, {"frequency_cm-1": 723, "symmetry": "A (∥ b)", "relative_intensity": 0, "raman_active": true, "kinetic_energy": "H 92%", "motion": "turns H₂O groups"}, {"frequency_cm-1": 723, "symmetry": "B (⊥ b)", "relative_intensity": 12, "raman_active": true, "kinetic_energy": "H 92%", "motion": "turns H₂O groups"}, {"frequency_cm-1": 733, "symmetry": "B (⊥ b)", "relative_intensity": 14, "raman_active": true, "kinetic_energy": "H 92%", "motion": "turns H₂O groups"}, {"frequency_cm-1": 742, "symmetry": "A (∥ b)", "relative_intensity": 3, "raman_active": true, "kinetic_energy": "H 92%", "motion": "turns H₂O groups"}, {"frequency_cm-1": 826, "symmetry": "A (∥ b)", "relative_intensity": 1, "raman_active": true, "kinetic_energy": "H 88%", "motion": "turns H₂O groups"}, {"frequency_cm-1": 826, "symmetry": "B (⊥ b)", "relative_intensity": 13, "raman_active": true, "kinetic_energy": "H 90%", "motion": "turns H₂O groups"}, {"frequency_cm-1": 878, "symmetry": "A (∥ b)", "relative_intensity": 24, "raman_active": true, "kinetic_energy": "O 71%, V 25%"}, {"frequency_cm-1": 913, "symmetry": "B (⊥ b)", "relative_intensity": 32, "raman_active": true, "kinetic_energy": "O 69%, V 28%"}, {"frequency_cm-1": 954, "symmetry": "A (∥ b)", "relative_intensity": 1, "raman_active": true, "kinetic_energy": "O 54%, S 27%", "motion": "stretches S–O"}, {"frequency_cm-1": 954, "symmetry": "B (⊥ b)", "relative_intensity": 88, "raman_active": true, "kinetic_energy": "O 45%, S 33%, H 19%", "motion": "stretches S–O"}, {"frequency_cm-1": 962, "symmetry": "B (⊥ b)", "relative_intensity": 14, "raman_active": true, "kinetic_energy": "O 75%, V 17%"}, {"frequency_cm-1": 967, "symmetry": "A (∥ b)", "relative_intensity": 1, "raman_active": true, "kinetic_energy": "O 68%, V 15%"}, {"frequency_cm-1": 998, "symmetry": "B (⊥ b)", "relative_intensity": 4, "raman_active": true, "kinetic_energy": "O 86%"}, {"frequency_cm-1": 999, "symmetry": "A (∥ b)", "relative_intensity": 0, "raman_active": true, "kinetic_energy": "O 96%", "motion": "stretches S–O"}, {"frequency_cm-1": 1006, "symmetry": "A (∥ b)", "relative_intensity": 0, "raman_active": true, "kinetic_energy": "H 86%", "motion": "turns H₂O groups"}, {"frequency_cm-1": 1006, "symmetry": "B (⊥ b)", "relative_intensity": 9, "raman_active": true, "kinetic_energy": "H 70%, O 24%", "motion": "turns H₂O groups"}, {"frequency_cm-1": 1124, "symmetry": "A (∥ b)", "relative_intensity": 16, "raman_active": true, "kinetic_energy": "O 61%, S 38%", "motion": "stretches S–O"}, {"frequency_cm-1": 1129, "symmetry": "B (⊥ b)", "relative_intensity": 39, "raman_active": true, "kinetic_energy": "O 60%, S 37%", "motion": "stretches S–O"}, {"frequency_cm-1": 1198, "symmetry": "A (∥ b)", "relative_intensity": 37, "raman_active": true, "kinetic_energy": "O 55%, S 44%", "motion": "stretches S–O"}, {"frequency_cm-1": 1225, "symmetry": "B (⊥ b)", "relative_intensity": 11, "raman_active": true, "kinetic_energy": "O 55%, S 44%", "motion": "stretches S–O"}, {"frequency_cm-1": 1629, "symmetry": "A (∥ b)", "relative_intensity": 6, "raman_active": true, "kinetic_energy": "H 93%", "motion": "bends H₂O groups"}, {"frequency_cm-1": 1632, "symmetry": "B (⊥ b)", "relative_intensity": 3, "raman_active": true, "kinetic_energy": "H 93%", "motion": "bends H₂O groups"}, {"frequency_cm-1": 1655, "symmetry": "A (∥ b)", "relative_intensity": 1, "raman_active": true, "kinetic_energy": "H 93%", "motion": "bends H₂O groups"}, {"frequency_cm-1": 1662, "symmetry": "B (⊥ b)", "relative_intensity": 0, "raman_active": true, "kinetic_energy": "H 94%", "motion": "bends H₂O groups"}, {"frequency_cm-1": 1673, "symmetry": "B (⊥ b)", "relative_intensity": 16, "raman_active": true, "kinetic_energy": "H 92%", "motion": "bends H₂O groups"}, {"frequency_cm-1": 1678, "symmetry": "A (∥ b)", "relative_intensity": 0, "raman_active": true, "kinetic_energy": "H 93%", "motion": "bends H₂O groups"}, {"frequency_cm-1": 3044, "symmetry": "A (∥ b)", "relative_intensity": 76, "raman_active": true, "kinetic_energy": "H 94%", "motion": "stretches O–H"}, {"frequency_cm-1": 3054, "symmetry": "B (⊥ b)", "relative_intensity": 100, "raman_active": true, "kinetic_energy": "H 93%", "motion": "stretches O–H"}, {"frequency_cm-1": 3383, "symmetry": "A (∥ b)", "relative_intensity": 49, "raman_active": true, "kinetic_energy": "H 94%", "motion": "stretches O–H"}, {"frequency_cm-1": 3396, "symmetry": "B (⊥ b)", "relative_intensity": 66, "raman_active": true, "kinetic_energy": "H 94%", "motion": "stretches O–H"}, {"frequency_cm-1": 3493, "symmetry": "A (∥ b)", "relative_intensity": 2, "raman_active": true, "kinetic_energy": "H 95%", "motion": "stretches O–H"}, {"frequency_cm-1": 3495, "symmetry": "B (⊥ b)", "relative_intensity": 46, "raman_active": true, "kinetic_energy": "H 95%", "motion": "stretches O–H"}, {"frequency_cm-1": 3510, "symmetry": "A (∥ b)", "relative_intensity": 50, "raman_active": true, "kinetic_energy": "H 95%", "motion": "stretches O–H"}, {"frequency_cm-1": 3518, "symmetry": "B (⊥ b)", "relative_intensity": 48, "raman_active": true, "kinetic_energy": "H 96%", "motion": "stretches O–H"}, {"frequency_cm-1": 3566, "symmetry": "A (∥ b)", "relative_intensity": 15, "raman_active": true, "kinetic_energy": "H 93%", "motion": "stretches O–H"}, {"frequency_cm-1": 3573, "symmetry": "B (⊥ b)", "relative_intensity": 37, "raman_active": true, "kinetic_energy": "H 93%", "motion": "stretches O–H antisymmetrically"}, {"frequency_cm-1": 3672, "symmetry": "A (∥ b)", "relative_intensity": 0, "raman_active": true, "kinetic_energy": "H 94%", "motion": "stretches O–H"}, {"frequency_cm-1": 3672, "symmetry": "B (⊥ b)", "relative_intensity": 41, "raman_active": true, "kinetic_energy": "H 94%", "motion": "stretches O–H"}]}, "ground_state": {"method": "r²SCAN", "program": "dft", "energy_above_hull_meV_per_atom": 1, "magnetic_order": "none"}, "notes_on_the_results": {"notes": ["The second strongest line, at 954 cm⁻¹, is 88% as strong as the strongest, so a small error could make them change places.", "The Born charges, as means over directions and each element's atoms, are 1.77 for Tl, 3.95 for V, 0.62 for H, 4.06 for S and −1.50 for O. A line's dipole needn't follow from the mean Born charges, since their principal values run from 1.47 to 2.15 for Tl, from 2.87 to 4.92 for V, from 0.24 to 1.62 for H, from 3.41 to 5.04 for S and from −3.87 to −0.65 for O."]}, "run_times": {"this_property": ["r²SCAN DFPT Γ-point phonons, permittivity and Born charges with their ground state (36 atoms, 24 k-points, further k-points of its own for the field's response): 3.7 min on 16 vCPUs (Intel Xeon)."]}}